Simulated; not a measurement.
{"formula": "KC3O4N3", "space_group": "C2/m", "property": "point defect", "of": {"defect": "K vacancy"}, "method": {"name": "r²SCAN supercell at one k-point, searched from several starting structures in PBEsol, corrected for its size, and set against HSE06's band edges", "program": "VASP 6.6.1, with our DFT code for the band edges and the permittivity, and pydefect 0.10.1 for the correction"}, "notes": ["Charges from +3 to −1 were calculated, in a supercell of 66 atoms whose images lie 9.7 Å apart. There, at one mean-value k-point, away from Γ, VASP relaxed eleven defect structures with PBEsol, and then, with r²SCAN, the best at each charge that the defect held. A relaxation stops, often at its first step in the second functional, once it is predicted to gain under 4 meV more in the first or 8 meV in the second, and that gain is counted. One that runs out of steps may have up to 50 meV left. The size correction (after Kumagai and Oba) uses a static permittivity of 4.1 to 9.9 by axis.", "The remaining notes are on the crystal's structure and ground state.", "The gap in r²SCAN is typically 20 to 30% too narrow, by our tests."], "caution": "Some of these results are doubtful; see the notes after them.", "values": {"host_band_gap_eV": 1.61, "stable_charges": [0, -1], "further_charges_may_be_stable": true, "transition_levels": [{"charges": "0/-1", "above_valence_band_eV": null, "below_conduction_band_eV": null}], "formation_energy_with_fermi_level_at_valence_band_top_eV": {"0": null, "-1": 2.58}, "formation_energy_with_fermi_level_in_mid_gap_eV": 1.78, "growth_for_these_energies": {"chemical_potentials_from_elements_at_0_K_eV": {"K": -2.84}, "in_equilibrium_with": ["the phases into which the crystal would decompose, in its place", "elemental C", "solid CO₂ from the Materials Project", "solid K₂C₂O₅ from our own calculations"]}}, "structure": {"cell": {"a": 11.751, "b": 9.658, "c": 5.267, "beta": 112.05}, "sites": [["K", "4i", 0.1654, 0, 0.3703], ["C", "4g", 0, 0.4262, 0], ["C", "8j", 0.081, 0.3893, 0.8661], ["O", "8j", 0.0534, 0.1553, 0.8117], ["O", "8j", 0.1917, 0.2518, 0.6901], ["N", "4i", 0.3708, 0, 0.2082], ["N", "8j", 0.1105, 0.2586, 0.7871]], "relaxed_in": "r²SCAN", "starting_structure": "a measured one from the Crystallography Open Database"}, "ground_state": {"method": "r²SCAN", "program": "our DFT code", "energy_above_hull_meV_per_atom": 700, "magnetic_order": "none"}, "notes_on_the_results": {"notes": ["Aligned by the mean electrostatic potential, HSE06's valence-band top lies 0.18 eV below r²SCAN's, and its conduction-band bottom 0.31 eV above r²SCAN's, whose gap is 1.12 eV with the supercell's settings. Unless it is said below, a deep level stays put while those edges move, so its depth changes by that edge's shift.", "The level (0/−1) isn't settled: at a charge of 0, the search for a trapped hole found only one that has at most a quarter of its orbital on any one atom, and whose depth this method can't give. It isn't known whether the defect can turn positive.", "At a charge of −1, its 10 nearest O (at first 2.82 to 3.42 Å away) move about 0.05 Å outwards, and its nearest N (at first 2.85 Å away) moves by under 0.05 Å on average.", "By these energies the crystal can't form from N₂ and O₂ at 1000 K and 1 bar (−1.03 eV for N and −1.10 eV for O), so, of the growths that its competing phases allow, the one that needs the least of those gases is taken, whether or not it is the best. These energies put the crystal 696 meV per atom above its competing phases of other formulas, so it is taken as level with them, which narrows the chemical potentials' range or fixes them.", "These further numbers aren't settled. At a charge of 0 the search for a trapped hole found one that is bound by 0.74 eV, but only 13% of it lies on its leading atom. The distortion that traps the hole costs 0.41 eV, so that its light would peak at 0.45 eV.", "These numbers aren't settled, and are only for information. With the Fermi level at the valence-band top, the formation energy came out at 2.33 eV or less at a charge of 0. A bound isn't a run's energy, but that of the next charge with a weakly bound carrier added.", "No growth is in equilibrium with so unstable a crystal. Its own atoms' chemical potentials are on average 0.70 eV higher than those that are used, and one element's may be many times that, which would shift the formation energies, but not the levels."], "on_the_method": {"known_error": "This sort of defect wasn't checked systematically, but donors' levels deeper than 0.1 eV were 0.4 eV from measured ones on average, and anion vacancies' 0.6 eV; formation energies were 0.5 eV off for Schottky and Frenkel pairs, nearly all in halides, and a like calculation of neutral oxygen vacancies was 0.8 eV off."}}, "run_times": {"this_property": ["Our DFT code, r²SCAN single point (22 atoms, 36 k-points): 13 s on 4 vCPUs (Intel Xeon).", "Our DFT code, HSE06 single point with band energies (22 atoms, 75 k-points, bands at 4 k-points): 3.3 min on 16 vCPUs (AMD EPYC).", "Our DFT code, r²SCAN single point with band energies (22 atoms, 75 k-points, bands at 4 k-points): 16 s on 4 vCPUs (Intel Xeon).", "Our DFT code, r²SCAN DFPT Γ-point phonons, permittivity and Born charges with their ground state (22 atoms, 90 k-points, further k-points of its own for the field's response): 1.7 min on 16 vCPUs (AMD EPYC).", "pydefect, finite-size charge corrections, 25 runs: 2 to 5 s each on 4 vCPUs, summing to 62 s.", "Its runs, timed or not, include those on the perfect crystal, and any on an element, but not those behind its hull of competing phases."]}}